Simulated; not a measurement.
{"formula": "Sr2PtTiO6", "space_group": "I4/m", "property": "Seebeck coefficient against doping and temperature", "of": {"carriers": "holes"}, "method": {"name": "Boltzmann equation at a constant relaxation time, on HSE06's bands with spin–orbit coupling, as our own script fitted them to its levels and r²SCAN's", "program": "The DFT code and BoltzTraP2 26.3.1", "known_error": "In our only tests with gaps over 1 eV in r²SCAN, on three oxides and TiCoSb, whose gaps reach 2.2 eV, it fell short of all 14 measured coefficients, typically by a third."}, "notes": ["BoltzTraP2 interpolated the bands from 447 k-points that symmetry leaves distinct, and misses further points near the edges by about 1 meV.", "Each mass is that of one parabolic band with as many holes and the same conductivity or Seebeck coefficient.", "The values without an axis are for grains of all orientations side by side.", "While one sign of carrier conducts, the coefficient depends on how the relaxation time changes with energy, and not on its length. The second set of values has scattering in proportion to the density of states, which in doped crystals missed measurements by more, nearly always falling short, and sometimes had the wrong sign.", "Doping only moves the Fermi level in the static crystal's bands, which is crude at 10²¹ per cm³. Phonon drag and polarons are left out, and whether the crystal can be so doped or so heated isn't calculated.", "The remaining notes are on the crystal's structure and ground state.", "In our tests on compounds of Rh, Ir, Pd, Pt or Au with oxygen or a halogen, the gap in r²SCAN was typically 30 to 50% narrower than HSE06's, which may itself be too wide.", "With spin–orbit coupling a gap in r²SCAN is usually too narrow, so it needn't be nearer the real one than the gap without."], "caution": "Some of these results are doubtful; see the notes after them.", "structure": {"cell": {"a": 5.528, "c": 7.913}, "sites": [["Sr", "4d", 0, 0.5, 0.25], ["Pt", "2a", 0, 0, 0], ["Ti", "2b", 0, 0, 0.5], ["O", "4e", 0, 0, 0.2531], ["O", "8h", 0.2193, 0.2879, 0]], "relaxed_in": "r²SCAN", "starting_structure": "a calculated one, made by putting other elements into a structure from the Materials Project or the Crystallography Open Database and relaxing it with the learned potential PET-OMat"}, "values": {"net_doping_per_cm3": [1e+18, 1e+19, 1e+20, 1e+21], "seebeck_coefficient_microvolt_per_K": {"300 K": [694, 496, 305, 137], "600 K": [785, 587, 389, 197], "900 K": [821, 623, 424, 227]}, "seebeck_coefficient_with_scattering_by_density_of_states_microvolt_per_K": {"300 K": [577, 381, 199, 90], "600 K": [725, 527, 334, 169], "900 K": [793, 595, 398, 213]}, "seebeck_coefficient_by_axis_microvolt_per_K": {"a": {"300 K": [699, 501, 310, 142], "600 K": [793, 594, 397, 204], "900 K": [828, 630, 432, 234]}, "c": {"300 K": [687, 490, 298, 130], "600 K": [775, 576, 379, 186], "900 K": [810, 612, 413, 216]}}, "conductivity_over_relaxation_time_1e18_per_ohm_m_s": {"300 K": [0.012, 0.12, 1.1, 10], "600 K": [0.01, 0.1, 1.0, 9.6], "900 K": [0.0091, 0.091, 0.91, 8.8]}, "conductivity_over_relaxation_time_by_axis_1e18_per_ohm_m_s": {"a": {"300 K": [0.0094, 0.094, 0.93, 8.8], "600 K": [0.0087, 0.087, 0.86, 8.4], "900 K": [0.0082, 0.082, 0.81, 8.0]}, "c": {"300 K": [0.016, 0.16, 1.5, 14], "600 K": [0.013, 0.13, 1.3, 12], "900 K": [0.011, 0.11, 1.1, 10]}}, "fermi_level_below_the_valence_band_top_eV": {"300 K": [-0.13, -0.07, -0.01, 0.07], "600 K": [-0.33, -0.22, -0.09, 0.04], "900 K": [-0.56, -0.38, -0.2, 0.0]}, "conductivity_mass_in_electron_masses": {"300 K": [2.4, 2.5, 2.5, 2.7], "600 K": [2.8, 2.8, 2.8, 2.9], "900 K": [3.1, 3.1, 3.1, 3.2]}, "seebeck_mass_in_electron_masses": {"300 K": [4.7, 4.7, 4.9, 5.4], "600 K": [4.8, 4.8, 4.8, 4.7], "900 K": [4.2, 4.2, 4.2, 4.0]}, "highest_power_factor_over_relaxation_time_1e10_W_per_m_K2_s": {"300 K": 20, "600 K": 37, "900 K": 45}, "doping_at_that_power_factor_per_cm3": {"300 K": 1e+21, "600 K": 1e+21, "900 K": 1e+21}, "seebeck_coefficient_at_that_power_factor_microvolt_per_K": {"300 K": 139, "600 K": 197, "900 K": 227}, "gap_of_these_bands_eV": 2.48}, "ground_state": {"method": "r²SCAN", "program": "dft", "energy_above_hull_meV_per_atom": 0, "magnetic_order": "none"}, "notes_on_the_results": {"notes": ["The bands are r²SCAN's, corrected by a fit to HSE06's own levels at 54 k-points. Near the edges the fit misses a point that is left out of it by about 1 meV, on average.", "The bands have a gap of 2.48 eV, against a gap of 1.25 eV in r²SCAN with spin–orbit coupling.", "Within 0.3 eV of their top, the valence bands have maxima at the zone-boundary point k = (0, 0, 1) (one valley) and at the zone-boundary point k = (0.5, 0.5, 0) (2 valleys, 0.04 eV lower). Here k is in the reciprocal axes of the conventional cell. Valleys with a barrier of under 15 meV between them count as one.", "The highest power factor is sought among the dopings of 10¹⁷ to 10²¹ per cm³ that give the coefficient the carriers' own sign, and leave the Fermi level within 0.5 eV of the gap. At 600 and 900 K it is still rising at one of those limits."]}, "run_times": {"this_property": ["r²SCAN+SOC single point with band energies, 5 runs (10 atoms, 4×4×4 k-mesh): from 10 s (bands at 48 k-points) to 18 s (bands at 94 k-points) on 16 vCPUs (AMD EPYC), summing to 75 s.", "r²SCAN+SOC single point with band energies (10 atoms, 4×4×4 k-mesh, bands at 6 k-points): 16 s on 4 vCPUs (Intel Xeon).", "Gaussian-process model of a hybrid's correction to the bands, 3 runs: 1 s each on 4 vCPUs (Intel Xeon), summing to 3 s.", "HSE06+SOC single point with band energies, 2 runs (10 atoms, 3×3×3 k-mesh, light settings): 35 s (bands at 20 k-points) and 52 s (bands at 28 k-points) on 16 vCPUs (AMD EPYC).", "BoltzTraP2, band interpolation and Boltzmann transport (10 atoms, 5 bands, 447 irreducible k-points): 7 s on 4 vCPUs (Intel Xeon).", "BoltzTraP2, band interpolation and search for valleys (10 atoms, 5 bands, 447 irreducible k-points): 3 s on 4 vCPUs (Intel Xeon).", "Together these used 45 vCPU-minutes."]}}